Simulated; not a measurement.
{"film": "amorphous In–Ga oxide (In:Ga = 1:2)", "defect": "a doubly ionised oxygen vacancy", "series": "Oxygen vacancies in whole cells of amorphous In–Ga–Zn oxides, from film to film", "method": "Plane-wave PAW DFT in our DFT code, at the one k-point (¼, ¼, ¼) and at the film's own fixed lattice. r²SCAN found the structures, with the middle of a smooth cutoff at 330 eV in the searches and then at 540 eV. HSE06, DD-PBE0 and HISS are single points at those structures, at 510 eV. DD-PBE0 has 1/ε∞ = 0.284 of exact exchange, by the film's calculated ε∞, and HISS is a double range-separated hybrid. An even number of electrons was relaxed without spin, and then tested for a lower magnetic state in r²SCAN, but not in the hybrids. \"HSE06, relaxed\" has each structure converged again in HSE06. The search alone was at the k-point (½, ½, ½). A site is named by the metals about its O in the perfect film. A vacancy's site is the O's place that is left over when all O are matched to those by the least movement. The vacancy was relaxed at every O, and again with each near O halfway into it. Further starts came from a learned potential, which relaxed nine hard shakes at every O, and annealed the 16 lowest sites for 16 ps at up to 900 K. The neutral vacancy was relaxed at every O and about the lowest ionised forms, with metals drawn together, but had no anneal of its own, which may raise the level. A neutral form counts only if it keeps its electrons, though one that gives them to the conduction band may lie lower. A minimum or a hop wasn't kept if its atoms that move over 0.5 Å (16 or more, for a neutral form) form a chain across the cell, and so join their own images. A glass can relax for good when it's disturbed. So at low or limiting minima the defect was undone and the film relaxed, and any gain of over 0.05 eV was added back there, and at each minimum that is nearer to that film than to the first. That test can miss a gain, so a low site may still owe some of its depth to one. It can also find a gain that a form hadn't taken, which puts that form too high. A vacancy's O was put back in its own place and in other holes, 24 of them for the lowest sites. A minimum's chain across the cell was counted from the first film. But once the search had ended, up to two refused minima of charge +2 were tested further, if they lay over 0.05 eV under the lowest and had no chain as counted from a film that had relaxed for good. Each was kept if it stayed that low after more tests for a gain, and also after allowing for its change against plain vacancies in a cell four times as large. A gain that those tests found was also added back at any kept minimum that is nearer to its film than to every earlier one. The table's energies are r²SCAN single points at 540 eV on the search's structures. An O's lowest minimum may also be one that the search for hops came upon, and the low sites were searched hardest. The cell's lowest were relaxed again at 540 eV. A linear fit of ours, of the hybrids' energies to interatomic distances, then picked any further minima of charge +2 that a hybrid might put under the lowest, and up to three of those were converged too. One was passed over if it lay in another relaxed film, or if its own or a neighbour's undoing showed a gain in r²SCAN, or by that fit one of over half its depth in a hybrid. No value is the fit's. A formation energy has the Fermi level at the same method's conduction edge, with the atoms at rest, counts O from ½O₂ and H from ½H₂, and has Kumagai and Oba's correction for a charge's images, as the mean over the cell's converged structures at that charge. The level is the Fermi level at which the lowest forms that were found at the two charges tie, wherever they lie in the cell. It's counted from that edge, so one in the gap is negative. Lengths, charges and harmonic wavenumbers are r²SCAN's. In, Ga and Zn count as bonded to O within 2.65, 2.35 and 2.5 Å, and to H within 2.45, 2.2 and 2.25. A bond to O is broken or made if it passes that by 0.15 Å on both sides.", "film's_making": "The film is modelled by 8 cubic, periodic and stoichiometric cells of 180 atoms, with no surface and no hydrogen of their own. A learned potential cooled each from a melt, at 10 K/ps from 1,900 to 700 K, at no pressure. r²SCAN relaxed the cells to zero pressure, though a cube keeps a shear stress of about 1 GPa, and aged them: it put a vacancy (neutral, and +2) or a proton at each O, or a hydride beside each metal atom, relaxed, undid that and relaxed again, and kept any form that was over 0.04 eV lower with no O–O or metal–metal bond. A wider search can still find lower ones. A sputtered or ALD film isn't made so, and its structure may differ.", "known_errors": "In six cells of different compositions, r²SCAN's search for the ionised vacancy went on with more starts at every O, about 65% more hops and a longer anneal at 1,000 K, which lowered the lowest site in two, by 0.05 and 0.15 eV (2 and 10% of the long-range barrier). None of those cells was of lowered density. A minimum that is nearer to several relaxed films than to the first takes the greatest of their gains, which may be too much. At the search's own sites every method takes r²SCAN's gain, which the lowest has in about a third of the cells. Some of a site's depth in a hybrid may be a gain of the film's that r²SCAN lacks. The remaining tests were of defects at single sites in such films. Forms in five compositions were relaxed again in cells eight times as large, in r²SCAN at the lower cutoff and with no new search. Some bare vacancies then gave their electrons to the band, and fell by 0.4 to 1.5 eV (30% of r²SCAN's gap or more), so the small cell can hold forms that a film wouldn't. They were all three neutral ones whose filled level lay within 0.3 eV of the conduction edge, three of 13 from there to 0.7, and seven of nine at +1 within 0.6, but none of 13 deeper forms. With electrons kept at the defect, 39 levels moved by 0.05 eV (root mean square; 4% of that gap), and 81 formation energies by 0.06, but 20 others, in which more than five atoms move over 0.5 Å, by 0.18 (15%). At the same structures, 16 r²SCAN levels differed in VASP by 0.04 eV, and 40 formation energies by 0.07 (root mean squares; 3 and 5% of the gap). From each method's conduction edge, 29 levels lay on average 0.57 eV higher in r²SCAN than in the RPA with G₀W₀'s edge, and 0.40 higher in HSE06 (19 and 14% of G₀W₀'s gap). DD-PBE0's and HISS's differed from the RPA's by 2 and 5% of it (root mean squares), though their gaps are 17% wider.", "lab_check": "We found no measured thermodynamic level or formation energy of this defect in an amorphous film, so those and their trends with composition are unchecked. In crystalline ZnO, each method makes the vacancy deep, with no stable +1 charge, as is observed. Its filled level's depth there was 32% (1.0 eV) less than its absorption peak's energy in HSE06, which misses our bar of 0.8 eV, and 9 to 11% less in DD-PBE0 and HISS. With no bar set, 53 neutral vacancies' filled levels in amorphous InGaZnO₄ were compared with the mean optical depths of states in two sorts of transistor, which were put down to vacancies only by comparison with DFT. On average HSE06's were 17 and 31% too shallow, DD-PBE0's 36 and 13% too deep, and HISS's within 15%. HSE06's gap of amorphous InGaZnO₄ is 21% under measured ones, and DD-PBE0's and HISS's are 8 to 9% over.", "cell": {"name": "cell 8", "atoms": "In24 Ga48 O108", "side_Å": 13.18, "film's_density_g/cm³": 5.82, "defects_per_cm³": "4e+20"}, "table_in_r²SCAN": {"columns": "the O that was taken out and its metals; after a plain relaxation, the O whose place is vacant, the furthest move of an atom in Å and the energy; and the energy of the lowest minimum that was found with the first O's place vacant. Energies are in eV, over the table's lowest.", "rows": ["72 InGa2 72 0.8 2.48 2.48", "74 In2Ga 74 0.6 1.94 1.94", "75 In2Ga 75 0.8 3.05 2.68", "76 InGa2 76 1.4 3.56 3.52", "77 In2Ga 77 1.1 3.54 3.10", "78 Ga2 78 0.5 1.20 1.07", "79 In2Ga2 79 1.0 1.31 1.28", "80 In2Ga2 154 2.6 1.21 3.98", "81 InGa2 81 1.2 2.19 1.72", "82 InGa2 82 0.6 3.74 3.49", "83 Ga2 83 0.8 2.75 2.71", "84 In2Ga 84 1.1 1.14 0.84", "85 In3 85 0.7 3.56 3.56", "86 InGa2 86 0.9 2.08 2.08", "87 In2Ga 87 1.0 2.95 2.65", "88 InGa2 88 1.0 2.28 1.30", "89 InGa2 89 1.1 2.39 1.69", "90 In2Ga 90 1.5 3.65 3.40", "91 In2Ga2 91 1.0 3.00 3.00", "92 InGa2 154 2.1 1.21 none", "93 In2Ga 93 0.7 1.48 1.48", "94 InGa2 94 0.4 1.65 1.51", "95 In2Ga 95 1.2 2.09 2.09", "96 In2Ga2 96 0.8 2.75 2.74", "97 Ga3 97 2.1 2.17 2.17", "98 In3Ga 98 1.1 2.02 1.26", "99 InGa2 99 1.1 1.86 1.48", "100 InGa2 100 0.9 0.08 0.00", "101 Ga3 154 1.9 1.20 2.57", "102 InGa2 102 1.4 3.93 3.93", "103 In2Ga 103 0.5 3.33 2.88", "105 InGa3 105 0.9 0.93 0.88", "106 InGa2 106 0.8 2.68 1.18", "107 InGa2 107 0.9 2.91 2.91", "108 Ga3 108 1.1 2.09 2.09", "109 InGa2 109 1.4 2.49 2.49", "110 InGa2 110 0.9 4.05 4.05", "111 In2Ga2 111 0.5 2.48 2.48", "112 InGa2 112 1.1 2.42 1.58", "113 In2Ga 113 1.1 2.52 2.52", "114 InGa2 114 0.9 2.15 2.01", "115 In2Ga 115 0.9 2.97 2.97", "117 Ga4 117 0.7 0.76 0.66", "118 Ga3 118 1.4 1.80 1.80", "119 Ga3 94 2.8 1.65 none", "120 InGa2 78 2.7 1.20 3.12", "121 InGa2 121 0.8 2.10 2.10", "122 In2Ga2 122 1.1 2.40 2.33", "123 InGa2 123 1.1 2.49 2.27", "124 InGa2 124 1.2 2.37 2.37", "125 InGa3 125 1.1 2.37 2.08", "126 InGa2 126 1.6 1.77 1.77", "127 Ga3 127 0.8 2.13 2.08", "128 In2Ga 128 0.9 2.31 2.31", "129 InGa2 129 1.4 2.46 2.46", "130 Ga3 130 1.2 3.78 3.78", "131 Ga3 131 1.2 1.75 1.75", "132 InGa2 132 0.7 2.00 2.00", "133 InGa2 133 1.0 2.40 2.39", "134 In2Ga2 134 1.4 1.45 1.33", "135 InGa3 135 0.4 2.52 2.50", "136 In2Ga 136 1.2 0.79 0.79", "137 InGa2 137 1.3 2.17 2.17", "138 InGa2 118 2.2 2.22 none", "139 InGa2 139 1.1 2.07 2.07", "140 Ga3 140 0.9 4.63 4.63", "141 In2Ga 141 1.0 3.36 3.36", "142 In2Ga 142 0.6 2.68 2.68", "143 InGa2 143 0.9 2.64 2.54", "144 In2Ga 134 1.7 1.45 1.74", "145 In2Ga2 145 0.4 1.45 1.14", "146 InGa2 146 0.9 2.43 2.43", "147 InGa2 147 1.2 0.73 0.73", "148 InGa2 148 1.0 2.76 2.76", "149 Ga3 149 0.9 3.42 3.37", "150 In4 150 0.5 3.18 3.16", "151 InGa3 131 2.4 1.75 2.84", "152 In2Ga 152 1.1 2.38 2.38", "153 InGa2 153 1.3 1.84 1.84", "154 In2Ga2 154 0.6 1.21 1.20", "155 In2Ga 155 1.7 2.49 2.49", "156 Ga3 156 1.1 2.08 2.08", "157 InGa2 157 0.9 3.69 3.69", "158 In3 158 0.8 1.91 1.54", "159 InGa2 117 1.6 1.53 1.61", "160 InGa2 160 0.6 2.81 2.81", "161 In2Ga 161 0.6 1.05 0.81", "162 InGa2 162 0.9 3.37 3.37", "163 InGa2 163 1.2 2.38 2.34", "164 InGa2 164 0.8 1.77 1.77", "165 In2Ga 165 1.0 3.09 3.09", "166 In2Ga2 100 2.2 0.08 1.91", "167 InGa2 167 0.7 2.69 2.29", "168 Ga4 174 2.6 1.36 3.97", "169 Ga3 169 0.9 3.31 3.31", "170 Ga3 99 1.9 1.86 none", "171 InGa2 171 1.3 2.00 1.35", "172 InGa2 172 0.9 2.81 2.81", "173 In2Ga 173 1.4 2.58 2.58", "174 Ga2 174 0.8 1.36 1.12", "175 InGa2 175 1.1 2.25 2.25", "176 Ga3 176 0.8 1.97 1.91", "177 InGa2 177 0.8 3.33 3.05", "178 InGa2 178 0.9 0.71 0.71", "179 InGa2 179 0.8 3.91 2.99"], "after_a_plain_relaxation": {"mean_eV": 2.27, "standard_deviation_eV": 0.87, "mean_by_metals_eV": {"In2Ga2": "1.73 at 10 sites", "Ga2": "1.77 at 3 sites", "InGa3": "1.89 at 4 sites", "InGa2": "2.36 at 48 sites", "Ga3": "2.42 at 14 sites", "In2Ga": "2.42 at 21 sites"}}}, "O_whose_plain_relaxation_failed_or_spanned_the_cell": {"Ga3": 1, "InGa2": 1}, "cell's_gap_eV": {"r²SCAN": 1.74, "HSE06": 2.8, "DD-PBE0": 3.84, "HISS": 3.78, "HSE06, relaxed": 2.84}, "lowest_at_charge_+2": [{"site": "O 100 (InGa2)", "its_metals_in_the_perfect_film_(and_how_many_O_each_has)": "Ga at 1.86 Å (5 O), Ga at 1.88 Å (5 O), In at 2.09 Å (6 O)", "film's_change": {"furthest_move": "O by 0.86 Å", "move_over_0.5_Å": "1 O", "bonds_broken": "2 Ga–O"}, "atoms_within_3.5_Å_xyz": "O 0.93 -0.50 1.30; Ga 1.73 -1.02 -0.33; Ga -0.88 -0.61 1.75; O 0.52 -1.22 -1.75; In -1.51 -0.64 -1.50; O -2.22 -0.52 0.48; O -1.12 1.56 -1.43; O 2.82 0.43 -0.78; Ga 0.34 2.24 -2.34; O -1.23 0.64 3.03; O -0.82 -2.37 2.30; O 1.36 3.00 -1.05", "formation_energy_eV": {"r²SCAN": 1.9}, "notes": ["Here or in a minimum beside it the film itself has relaxed for good, for which 0.18 eV, from the search, was added to every method's energy."]}, {"site": "O 100 (InGa2)", "its_metals_in_the_perfect_film_(and_how_many_O_each_has)": "Ga at 1.86 Å (5 O), Ga at 1.88 Å (5 O), In at 2.09 Å (6 O)", "film's_change": {"furthest_move": "O by 1.03 Å", "move_over_0.5_Å": "3 O", "bonds_broken": "1 In–O and 3 Ga–O", "bonds_made": "1 In–O and 1 Ga–O"}, "atoms_within_3.5_Å_xyz": "O 0.93 -0.48 1.32; Ga 1.73 -0.99 -0.33; Ga -0.89 -0.60 1.77; O 0.53 -1.18 -1.74; In -1.50 -0.63 -1.50; O -2.22 -0.52 0.49; O -1.07 1.57 -1.41; O 2.82 0.46 -0.80; Ga 0.35 2.27 -2.35; O -1.25 0.64 3.06; O -0.83 -2.35 2.35", "formation_energy_eV": {"r²SCAN": 1.95, "HSE06": 2.16, "DD-PBE0": 3.06, "HISS": 3.02, "HSE06, relaxed": 2.22}, "notes": ["Here or in a minimum beside it the film itself has relaxed for good, for which 0.06 eV, from the search, was added to every method's energy."]}], "lowest_at_charge_0,_from_226_starts": [{"site": "O 136 (In2Ga)", "trapped_electrons": {"of_the_highest_filled_level": "Ga with 3 O has 20% (and gains 0.60 e), In with 3 O has 17% (and gains 0.57 e)", "closest_of_those_metals": "Ga–In at 2.59 Å, against 3.45 in the perfect film"}, "film's_change": {"furthest_move": "Ga by 1.23 Å", "move_over_0.5_Å": "2 Ga, 3 O and 2 In", "bonds_broken": "3 In–O and 2 Ga–O", "bonds_made": "1 In–O and 2 Ga–O"}, "atoms_within_3.5_Å_xyz": "In 0.40 0.81 -1.02; Ga 0.18 -1.66 -0.26; O -2.05 0.94 0.09; O 0.16 2.59 0.15; O 1.22 -2.22 1.17; O -1.54 -2.36 0.04; In -1.28 2.34 1.61; O 2.35 0.88 1.87; In -3.01 -0.88 -0.17; O 0.69 -0.34 -3.11; O 2.10 1.84 -1.65; O 0.44 -2.78 -1.76; O -2.33 -0.51 -2.39; In 2.99 -1.06 1.24; O 3.32 -0.55 -0.88; O -0.35 1.15 3.28", "formation_energy_eV": {"r²SCAN": 2.77, "HSE06": 2.38, "DD-PBE0": 2.39, "HISS": 2.55, "HSE06, relaxed": 2.37}}, {"site": "O 106 (InGa2)", "trapped_electrons": {"of_the_highest_filled_level": "In with 3 O has 18% (and gains 0.66 e), Ga with 3 O has 17% (and gains 0.56 e)", "closest_of_those_metals": "In–Ga at 2.52 Å, against 3.21 in the perfect film"}, "film's_change": {"furthest_move": "In by 0.67 Å", "move_over_0.5_Å": "1 In", "bonds_broken": "1 In–O"}, "formation_energy_eV": {"r²SCAN": 2.95, "HSE06": 2.68, "DD-PBE0": 2.73, "HISS": 2.97, "HSE06, relaxed": 2.68}}], "level_(+2/0)_from_the_conduction_edge_eV": {"r²SCAN": 0.43, "HSE06": 0.16, "DD-PBE0": -0.28, "HISS": -0.17, "HSE06, relaxed": 0.12}, "methods_agree_on_its_sign": false, "notes": ["The defect was undone at 54 minima of charge +2, and gains of up to 0.93 eV were added back at 58 of all 501.", "At 540 eV, 2 of the search's low minima became the same structure as another, which is counted once."], "run_times": ["rough r²SCAN relaxations of a search, in our DFT code, 133 runs (179 atoms): 286 to 1,834 s each on 4 vCPUs (AMD EPYC, Intel Xeon).", "relaxations with a learned potential, and not DFT, 2 runs (179 atoms): 92 to 95 s each on one shared H100.", "anneals by molecular dynamics, and relaxations with a learned potential, and not DFT, 2 runs (179 atoms): 244 to 351 s each on one shared H100.", "r²SCAN single points at the search's sites, with the search for lower states, in our DFT code, 7 runs (179 atoms): 39 to 154 s each on one H100.", "r²SCAN relaxation and single point, in our DFT code, 7 runs (179 to 180 atoms): 201 to 736 s each on 8 vCPUs (AMD EPYC, Intel Xeon).", "single points in HSE06, DD-PBE0, HISS, with the search for lower states, in our DFT code, 16 runs (179 atoms): 40 to 66 s each on one H100.", "HSE06 relaxation and single point, in our DFT code, 6 runs (179 atoms): 23 to 29 s each on one H100.", "single points in HSE06, DD-PBE0, HISS, with the search for lower states, in our DFT code (180 atoms): 38 s on one H200.", "HSE06 relaxation and single point, in our DFT code (180 atoms): 19 s on one H200.", "rough r²SCAN relaxations of a search, in our DFT code (180 atoms): 70 s on 8 vCPUs (AMD EPYC).", "single points in r²SCAN, HSE06, DD-PBE0, HISS, with the search for lower states, in our DFT code (180 atoms): 131 s on one H200.", "single points in HSE06, with the search for lower states, in our DFT code (180 atoms): 2,797 s on 32 vCPUs (Intel Xeon).", "the whole cell's rough r²SCAN force constants, by finite differences, in our DFT code, 14 runs (179 atoms): 144 to 185 s each on one H100.", "r²SCAN saddle search and single point, in our DFT code, 10 runs (179 atoms): 208 to 852 s each on 8 vCPUs (AMD EPYC, Intel Xeon).", "HSE06 saddle search and single point, in our DFT code, 10 runs (179 atoms): 31 to 53 s each on one H100.", "the molecule O₂ in each method, in our DFT code (2 atoms): 44 s on one H200."]}